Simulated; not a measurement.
{"formula": "InS", "space_group": "P-6m2", "property": "infrared spectrum", "method": {"name": "r²SCAN+rVV10, from the harmonic vibrations at Γ and the Born charges, with the response to a field in r²SCAN", "program": "dft", "known_error": "In our tests of r²SCAN on 200 measured infrared and Raman lines of 41 crystals, half of the frequencies were within 1.6% and nine in ten within 7%, soft ones worst, but no intensity was compared with a measurement."}, "notes": ["By symmetry, the optical modes are 4A1′ + 4E″, seen in Raman spectra alone; 3A2″, seen in infrared spectra alone; and 3E′, seen in both Raman and infrared spectra.", "Only a few kinds of bond are examined in naming a mode's motion, so it may also stretch others.", "The lines are at their harmonic, transverse frequencies. Stability away from Γ wasn't calculated. Intensities are areas, averaged over directions and for a mole of the formula as it's written. A relative one has the largest as 100, and is null where symmetry forbids the line. Brackets give the direction of the field that is absorbed. Only the main shares of the kinetic energy are given.", "The remaining notes are on the crystal's structure and ground state.", "The gap in r²SCAN+rVV10 is typically 20 to 30% too narrow, by our tests."], "structure": {"cell": {"a": 3.869, "c": 16.24}, "sites": [["In", "2g", 0, 0, 0.0859], ["In", "2h", "1/3", "2/3", 0.4141], ["S", "2g", 0, 0, 0.3421], ["S", "2i", "2/3", "1/3", 0.1579]], "relaxed_in": "r²SCAN+rVV10", "starting_structure": "a guess, made by putting other elements into another crystal's structure, and relaxing or resizing it with learned potentials"}, "values": {"infrared_active_lines": 6, "strongest_line_cm-1": 256, "its_intensity_km_per_mol": 441, "total_intensity_km_per_mol": 521, "highest_polar_longitudinal_frequency_cm-1": 316, "lines": [{"frequency_cm-1": 22, "symmetry": "E′ (⊥ c)", "relative_intensity": 0, "raman_active": true, "kinetic_energy": "In 79%, S 21%"}, {"frequency_cm-1": 37, "symmetry": "A2″ (∥ c)", "relative_intensity": 0, "raman_active": false, "kinetic_energy": "In 80%, S 20%"}, {"frequency_cm-1": 44, "symmetry": "E″", "relative_intensity": null, "raman_active": true, "kinetic_energy": "In 81%, S 19%"}, {"frequency_cm-1": 48, "symmetry": "E″", "relative_intensity": null, "raman_active": true, "kinetic_energy": "In 82%, S 18%"}, {"frequency_cm-1": 137, "symmetry": "A1′", "relative_intensity": null, "raman_active": true, "kinetic_energy": "In 66%, S 34%"}, {"frequency_cm-1": 144, "symmetry": "A1′", "relative_intensity": null, "raman_active": true, "kinetic_energy": "In 70%, S 30%"}, {"frequency_cm-1": 254, "symmetry": "E″", "relative_intensity": null, "raman_active": true, "kinetic_energy": "S 81%, In 19%", "motion": "stretches In–S"}, {"frequency_cm-1": 256, "symmetry": "E′ (⊥ c)", "relative_intensity": 100, "raman_active": true, "kinetic_energy": "S 78%, In 22%", "motion": "stretches In–S"}, {"frequency_cm-1": 258, "symmetry": "E″", "relative_intensity": null, "raman_active": true, "kinetic_energy": "S 82%, In 18%", "motion": "stretches In–S"}, {"frequency_cm-1": 260, "symmetry": "E′ (⊥ c)", "relative_intensity": 5, "raman_active": true, "kinetic_energy": "S 79%, In 21%", "motion": "stretches In–S"}, {"frequency_cm-1": 265, "symmetry": "A2″ (∥ c)", "relative_intensity": 14, "raman_active": false, "kinetic_energy": "S 78%, In 22%"}, {"frequency_cm-1": 289, "symmetry": "A2″ (∥ c)", "relative_intensity": 0, "raman_active": false, "kinetic_energy": "S 80%, In 20%"}, {"frequency_cm-1": 291, "symmetry": "A1′", "relative_intensity": null, "raman_active": true, "kinetic_energy": "S 66%, In 34%"}, {"frequency_cm-1": 296, "symmetry": "A1′", "relative_intensity": null, "raman_active": true, "kinetic_energy": "S 70%, In 30%"}]}, "ground_state": {"method": "r²SCAN+rVV10", "program": "dft", "energy_above_hull_meV_per_atom": 14, "magnetic_order": "none"}, "notes_on_the_results": {"notes": ["The Born charges, as means over directions and each element's atoms, are 2.04 for In and −2.04 for S. A line's dipole needn't follow from the mean Born charges, since their principal values run from 1.22 to 2.45 for In and from −2.45 to −1.23 for S.", "The remaining notes are on the crystal's structure and ground state.", "The crystal lies 14 meV per atom above another structure of this formula, a measured one (COD 1540925) in space group Pnnm."]}, "run_times": {"this_property": ["r²SCAN+rVV10 finite-difference Γ-point phonons with their ground state (8 atoms, 128 k-points): 14 s on 16 vCPUs (AMD EPYC).", "r²SCAN DFPT permittivity and Born charges with their ground state (8 atoms, 128 k-points, 784-point k-mesh for the density and further k-points of its own for the field's response): 63 s on 16 vCPUs (Intel Xeon).", "Together these used 21 vCPU-minutes."]}}